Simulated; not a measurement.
{"formula": "Ni8SbP2", "space_group": "C2/m", "property": "Mössbauer parameters", "of": {"nucleus": "121Sb"}, "method": {"name": "r²SCAN", "program": "dft", "known_error": "In our tests its isomer shifts missed 16 measured ones by 0.5 mm/s on average, and its quadrupole couplings missed 83 measured ones of various elements, three of them Sb's, by 10% in the median."}, "notes": ["The parameters are for atoms at rest. Velocities are for the γ ray of 37.13 keV. The coupling is eQVzz, for the ground level's tabulated quadrupole moment Q of −543 mb (Stone, IAEA, INDC(NDS)-0833, 2021).", "The isomer shift is against InSb, from the density at the nucleus by a straight line that is fitted to the measured shifts of 16 sites. In our tests that line put InSb itself at +0.47 mm/s, and not at zero. How well it ranks similar crystals hasn't been tested.", "Spin–orbit coupling is left out, which can move the gradients at and beside Sb. In our tests it moved some heavy elements' by next to nothing, and Bi's in Bi₂Se₃ by over half."], "structure": {"cell": {"a": 6.695, "b": 9.934, "c": 4.072, "beta": 106.44}, "sites": [["Ni", "4g", 0, 0.2498, 0], ["Ni", "4i", 0.3939, 0, 0.188], ["Ni", "8j", 0.1971, 0.1307, 0.5896], ["Sb", "2a", 0, 0, 0], ["P", "4h", 0, 0.3192, 0.5]], "relaxed_in": "r²SCAN", "starting_structure": "a calculated one from the Alexandria database"}, "values": {"sites": {"Sb": {"isomer_shift_mm_per_s": 3.2, "quadrupole_coupling_mm_per_s": -5.13, "Vzz_1e21_V_per_m2": 11.7, "asymmetry": 0.27, "Vzz_axis": "along c"}}}, "ground_state": {"method": "r²SCAN", "program": "dft", "energy_above_hull_meV_per_atom": 32, "magnetic_order": "none"}, "notes_on_the_results": {"notes": ["By Löwdin's projections, Sb's valence shell holds 1.58 s and 3.76 p electrons, of which the p orbital along the axis of Vzz holds 1.24 electrons, and the two across it 1.26 each on average. These counts move charge from anions to cations, so they compare only between sites with like neighbours, and to about 0.03 electron. In our tests an imbalance of under 0.2 electron followed the gradient poorly. In a few test crystals an s electron was worth about −19 mm/s of shift, and a p electron +1."]}, "run_times": {"this_property": ["r²SCAN single point with electric field gradients, 2 runs (11 atoms): 23 s (720 k-points) and 38 s (1,600 k-points) on 16 vCPUs (AMD EPYC).", "r²SCAN single point (11 atoms, 720 k-points): 27 s on 16 vCPUs (AMD EPYC).", "Together these used 23 vCPU-minutes."]}}